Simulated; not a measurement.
{"step": "Al(CH3)ClI* → AlClI* + CH3*", "face": "θ-CuAl₂(101)", "about": "Part of a network of reactions for the thermal atomic layer deposition of CuAl2 on itself. The slab was cut from the crystal at rev-vdW-DF2's lattice (a = 6.044, c = 4.870 Å), and is 6.3 Å thick, with its lowest 42% of atoms held and Al and Cu outermost. In rev-vdW-DF2 its surface energy is 20% above that of the lowest face that was tried, (001), at chemical potentials midway between those of the film's equilibria with its two neighbouring solids. In rev-vdW-DF2's tests of this slab with Cl, CO and an adatom, a finer k-mesh than the energies' moved an energy of adsorption by up to 0.03 eV (2.5%), a wider cell (where the site was the same) by 0.01 eV (1.1%), and more held layers by 0.11 eV (10.4%), where the percentages are of those energies' mean size. By rev-vdW-DF2's static energies this ending would take up more Al even at the film's Al-poor limit, so a lone fragment here binds to a face that would probably be partly covered. The film is taken to be this form of the crystal, though it may grow in another, or be amorphous.", "method": "Plane-wave PAW DFT in our DFT code. rev-vdW-DF2 made the structures and vibrations, from starts that learned potentials proposed, and r²SCAN+rVV10, optB88-vdW and RPBE are single points on those structures. optB88-vdW is close kin to rev-vdW-DF2, so their agreement shows little, and RPBE has no dispersion, so it binds large fragments too weakly. A star marks what is adsorbed. Each fragment is alone in its cell on a clean face, where a film that grows is crowded and rough. Energies are electronic, with no zero-point energy unless they say so. The slab is Al48Cu24, with its lowest 30 atoms held, in a cell of 1.41 nm² by 22.5 Å, with a dipole correction. Its k-mesh is 2×2 shifted for structures and 3×3 shifted for energies, which are extrapolated from a Gaussian smearing of 0.2 eV. Each energy had a search for lower electronic states. rev-vdW-DF2's also tested for a magnet, and the other methods have spin only where it found one. Wavenumbers are with the slab held still, so by the reduced mass the stretch of a bond to one of its atoms is too low, by up to about half where that atom is much the lighter. Reactants and products are each at their lowest found, and apart, from runs that aren't among those timed here. Free molecules and solids were relaxed in rev-vdW-DF2 too, in cells and meshes of their own, and each method has one cutoff for them and the slab. Atoms count as bonded within 1.22 times the sum of their covalent radii plus 0.1 Å, and hollows of different stacking aren't told apart.", "search": "The learned potential PET-MAD began 18 scans and 40 guesses with the bonds half made, and refined the lowest, which it also tried at 24 other places. Another learned potential climbed from 32 copies of the lowest tops. DFT tried 3 of the lowest paths, and a lower one may exist. Moves between sites and conformers are taken to be faster than the step. One calculator jumped between all these structures, which is the likely cause of any warning on its trajectory's energy.", "known_errors": ["Against 15 barriers of small molecules on Ru, Rh, Ir and NiAl, derived from measurements (three are those of functionals that match molecular beams, one of them RPBE), the mean absolute error was 0.41 eV (46% of the mean size) in rev-vdW-DF2, 0.50 (55%) in r²SCAN+rVV10, 0.35 (39%) in optB88-vdW and 0.16 (18%) in RPBE. On average rev-vdW-DF2 put the 7 from the gas 0.56 eV (77%) too low, the 5 splittings on the surface 0.29 eV (31%) too low and the 3 recombinations 0.28 eV (22%) too high. In rev-vdW-DF2, 29 differences between them of over 0.2 eV (0.87 on average) were 58% off, and 86% had the right sign. So rev-vdW-DF2 missed our pass mark (0.2 eV and 25%, with differences under 50% off and 85% right in sign). RPBE met it. Trends between faces are barely tested. No measured case had a halogen, a precursor or a large ligand, or was on Mo or a silicide.", "In all 26 whole reactions that were checked against tabulated enthalpies (of metal halides, carbonyls and RuO₄), all four methods put the way from the gaseous precursor to the film too far uphill, by a mean 1.6 to 1.9 eV a molecule (47% to 57% of the mean size). Their spread doesn't show this error, and how it's shared among the steps is unknown.", "A random 162 steps were searched again on PET-MAD alone, about three times as hard and from another seed. In rev-vdW-DF2 its top was over 0.1 eV lower (about 14% of a typical barrier) in 24, and that much higher in 11. Only 10 of the lower ones were converged saddles that lead to the products, and those were at most 0.5 eV lower.", "As a test of the program alone, VASP made r²SCAN+rVV10 single points on the same structures for 1099 steps of smaller fragments without spin. Its barriers differed from our DFT code's by a mean 0.004 eV (0.6% of their mean size), and by at most 0.03."], "outcome": "The top is a saddle that was converged on DFT's forces, with a negative curvature along its mode. DFT relaxations from its two sides gave the structures before and after it. Those could stop at 0.05 eV/Å, so either may be a shelf and no true minimum.", "top_above_the_reactants_eV": {"rev-vdW-DF2": 0.56, "r²SCAN+rVV10": 0.63, "optB88-vdW": 0.55, "RPBE": 0.59, "range": "0.08 eV, 14% of their mean size (0.08 eV without RPBE)"}, "top_above_the_free_molecule_eV": {"rev-vdW-DF2": -1.01, "r²SCAN+rVV10": -1.19, "optB88-vdW": -1.05, "RPBE": -0.11, "range": "1.08 eV, 129% of their mean size (0.18 eV without RPBE)", "signs": "agree"}, "reaction_energy_eV": {"rev-vdW-DF2": 0.21, "r²SCAN+rVV10": 0.16, "optB88-vdW": 0.22, "RPBE": 0.16, "range": "0.06 eV, 32% of their mean size (0.06 eV without RPBE)", "signs": "agree"}, "rates": {"about": "By transition-state theory, at kT/h over the highest in free energy of the top and the two sides, with no tunnelling, diffusion or count of equivalent paths. Where two fragments meet, a constant is per site, and is to be multiplied by both coverages. The adsorbate's atoms vibrate harmonically on a rigid slab, with imaginary modes and those under 50 cm⁻¹ raised to that, which understates the entropy of what is loosely bound.", "°C": [200, 300, 400], "forward": {"rev-vdW-DF2_zero_point_change_to_the_top_eV": -0.02, "rev-vdW-DF2_prefactor_over_the_top_at_300_°C_per_s": "1.4e+12", "log10_rate_constant_per_s": {"rev-vdW-DF2": [6.3, 7.3, 8.1], "r²SCAN+rVV10": [5.6, 6.8, 7.6], "optB88-vdW": [6.4, 7.4, 8.1], "RPBE": [6.1, 7.1, 7.9], "range": [0.8, 0.6, 0.5], "range_without_RPBE": [0.8, 0.6, 0.5]}}, "backward": {"rev-vdW-DF2_zero_point_change_to_the_top_eV": 0.0, "rev-vdW-DF2_prefactor_over_the_top_at_300_°C_per_s": "7.5e+11", "log10_rate_constant_per_s": {"rev-vdW-DF2": [8.2, 8.8, 9.3], "r²SCAN+rVV10": [7.0, 7.8, 8.4], "optB88-vdW": [8.3, 9.0, 9.4], "RPBE": [7.4, 8.2, 8.7], "range": [1.3, 1.2, 1.0], "range_without_RPBE": [1.3, 1.2, 1.0]}}, "from_the_gas": {"about": "Of an ideal gas that is trapped at every collision, and then either leaves or takes this step, on 15 sites a nm².", "collisions_per_site_and_s_at_10_Pa": [5600.0, 5100.0, 4700.0], "log10_chance_per_collision": {"rev-vdW-DF2": [0.0, 0.0, 0.0], "r²SCAN+rVV10": [0.0, 0.0, 0.0], "optB88-vdW": [0.0, 0.0, 0.0], "RPBE": [-4.6, -4.7, -4.7], "range": [4.6, 4.7, 4.7], "range_without_RPBE": [0.0, 0.0, 0.0]}}}, "in_rev-vdW-DF2": {"apart": {"Al(CH3)ClI*": "Al to 1 Al and 1 Cu; Cl to 1 Al; I to 1 Al", "AlClI*": "Al to 1 Al and 1 Cu; I to 1 Al", "CH3*": "C to 1 Al"}, "along_the_path": {"before": {"eV_against_the_top_on_the_structures_mesh": -0.49, "parting_Al1–C2_Å": 1.96, "bonded": "Al to 1 Al and 1 Cu; Cl to 1 Al; I to 1 Al"}, "top": {"eV_against_the_top_on_the_structures_mesh": 0.0, "parting_Al1–C2_Å": 2.04, "bonded": "Al to 1 Al and 1 Cu; C to 1 Al"}, "after": {"eV_against_the_top_on_the_structures_mesh": -0.43, "parting_Al1–C2_Å": 3.93, "bonded": "Al to 1 Al and 1 Cu; C to 1 Al; I to 1 Al"}}, "at_the_top": {"bonds_to_the_slab_Å": {"Al1–Cu(s)": [2.43], "Al1–Al(s)": [2.75], "C2–Al(s)": [2.5]}, "own_bonds_Å": {"Al1–C2": 2.04, "C2–H3": 1.11, "C2–H4": 1.1, "C2–H5": 1.1, "Al1–Cl6": 2.15, "Al1–I7": 2.62}, "bader_charge_e": -0.14, "bader_charges_e": {"Al1": 2.13, "C2": -0.84, "H3": 0.05, "H4": 0.01, "H5": 0.01, "Cl6": -0.82, "I7": -0.68}, "work_function_eV": {"clean": 4.6, "with_it": 4.92}, "d_band_centre_of_the_bonded_atoms_when_clean_eV": -3.3, "largest_move_of_a_slab_atom_Å": 0.08, "wavenumbers_cm-1": "61i 14 23 43 66 90 117 130 195 218 273 437 497 526 655 1179 1369 1378 2870 2940 2985", "structure_Å": "Al1 0.00 0.00 1.98; C2 1.35 -1.46 2.44; H3 1.15 -1.38 3.53; H4 2.43 -1.24 2.33; H5 1.17 -2.53 2.20; Cl6 0.55 1.74 3.10; I7 -2.32 -1.02 2.65; Cu(s) -0.33 0.47 -0.38; Al(s) 1.27 -1.34 -0.06"}}, "notes": ["No barrier was sought between the gas and its adsorbed state."], "run_times": ["a search for a fragment's poses with the learned potential PET-MAD (79 atoms): 850 s on 16 vCPUs (Intel Xeon).", "a search for a step's saddles with the learned potential PET-MAD (79 atoms): 1,015 s on 16 vCPUs (Intel Xeon).", "rev-vdW-DF2 search for a saddle and its ends in our DFT code, with the learned potential PET-MAD choosing the steps, 2 runs (79 atoms): 278 to 1,851 s each on 16 vCPUs (AMD EPYC, Intel Xeon).", "rev-vdW-DF2 relaxation of a slab in our DFT code (72 atoms): 53 s on 16 vCPUs (Intel Xeon).", "rev-vdW-DF2 single point on a slab in our DFT code, with a search for lower electronic states, 3 runs (72 to 79 atoms): 18 to 301 s each on 16 vCPUs (AMD EPYC, Intel Xeon).", "r²SCAN+rVV10 single point on a slab in our DFT code, with a search for lower electronic states, 2 runs (72 to 79 atoms): 152 to 163 s each on 16 vCPUs (Intel Xeon).", "optB88-vdW single point on a slab in our DFT code, with a search for lower electronic states, 2 runs (72 to 79 atoms): 28 to 44 s each on 16 vCPUs (AMD EPYC).", "RPBE single point on a slab in our DFT code, with a search for lower electronic states, 2 runs (72 to 79 atoms): 21 to 38 s each on 16 vCPUs (AMD EPYC).", "searches for saddles and their ends with a learned potential, and not DFT (79 atoms): 35 s on one shared H100.", "rev-vdW-DF2 force constants of an adsorbate by finite differences in our DFT code, 2 runs (79 atoms): 268 to 894 s each on 16 vCPUs (AMD EPYC, Intel Xeon)."]}